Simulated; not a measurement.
{"formula": "HfMnGa", "space_group": "P6_3/mmc", "property": "orbital make-up of the electronic states", "method": {"name": "r²SCAN, with Löwdin's projections of the states", "program": "our DFT code", "known_error": "In our tests on 61 crystals, our DFT code and VASP agreed within 0.05 eV on a centre and 1 point on a share nine times in ten, but another choice of orbitals often changes a share by 10 to 60% of itself, and typically moves a centre by 0.1 eV, or by 0.3 for an early metal's d and 0.7 for a metal's p."}, "notes": ["Our DFT code projects the states on free atoms' orbitals, made orthogonal by Löwdin's method, and our own script averages over energy, so counts and shares are approximate.", "A shell's centre is the mean energy of the middle 80% of its filled states, over all its element's atoms, and its marks are the means around their 10% and 90% points. Its count includes its share of the bonds, so a formally empty shell has one too.", "Energies are from the Fermi level, and states are counted down to −12 eV, or −17 for Hf 5d, Ga 4s and Ga 4p. A shell may have gaps between its marks, so its centre is a mean and needn't be a level. Weight in a distant band can pull a mark far out, and the centre too.", "Densities of states are of both spins, and are converged to about 5%, except beside narrow peaks and in dips. Those at the Fermi level are averaged over about 0.1 eV, so beside a steep edge they take in its tail.", "The rest of the states lies in shells that aren't named, such as most elements' outer s, or in no orbital, as between the atoms. Most metals' empty p shells aren't projected on, so their neighbours' counts and shares take in part of that weight.", "These states are calculated without spin–orbit coupling, which would split Hf 5d.", "The remaining notes are on the crystal's structure and ground state.", "r²SCAN can give a metal moments that are too large, or that the real one lacks, and can choose the wrong order.", "r²SCAN's large moments on Mn made several metals' volumes over 5% too large in our tests."], "caution": "The crystal's structure or ground state is in some doubt; see the notes after the results.", "structure": {"cell": {"a": 4.43, "c": 5.944}, "sites": [["Hf", "2a", 0, 0, 0], ["Mn", "2c", "1/3", "2/3", 0.25], ["Ga", "2d", "1/3", "2/3", 0.75]], "relaxed_in": "r²SCAN", "starting_structure": "a calculated one from the Alexandria database"}, "values": {"filled_shells": {"Hf 5d": {"electrons_per_atom": 3.2, "centre_eV": -2.25, "lower_mark_eV": -5.9, "upper_mark_eV": -0.4}, "Mn 3d": {"electrons_per_atom": 5.6, "centre_eV": -2.87, "lower_mark_eV": -4.1, "upper_mark_eV": -1.0}, "Ga 4s": {"electrons_per_atom": 1.2, "centre_eV": -7.1, "lower_mark_eV": -8.7, "upper_mark_eV": -3.3}, "Ga 4p": {"electrons_per_atom": 2.7, "centre_eV": -2.84, "lower_mark_eV": -5.6, "upper_mark_eV": -0.9}}, "states_at_the_fermi_level_per_eV_per_atom": 0.41, "mean_states_per_eV_per_atom_in_ranges_from_the_fermi_level": {"−1.5 to 0 eV": 0.69, "−0.3 to 0 eV": 0.53, "0 to 0.3 eV": 0.31, "0 to 1.5 eV": 0.73}, "shares_at_the_fermi_level_percent": {"Hf 5d": 45, "Mn 3d": 38, "Ga 4p": 10, "Ga 4s": 1, "the rest": 6}, "states_at_the_fermi_level_per_eV_per_atom_of_its_element": {"Hf 5d": 0.55, "Mn 3d": 0.46, "Ga 4s": 0.007, "Ga 4p": 0.12}}, "ground_state": {"method": "r²SCAN", "program": "our DFT code", "energy_above_hull_meV_per_atom": 8, "magnetic_order": "antiferromagnetic"}, "notes_on_the_results": {"notes": ["Within 1.5 eV of the Fermi level the density of states, per eV and atom and averaged over about 0.1 eV, is highest (1.12) at −1.35 eV. Within 1.5 eV of the Fermi level it is lowest (0.28) at +0.15 eV.", "The remaining notes are on the crystal's structure and ground state.", "In its magnetic order, a distortion strains the crystal by up to 0.4% and shifts atoms by up to 0.02 Å, which is averaged out in the structure that is given."]}, "run_times": {"this_property": ["Our DFT code, r²SCAN single point with density of states (12 atoms, 240 k-points, 1,485-point k-mesh for the density of states, spin-polarised): 68 s on 16 vCPUs (Intel Xeon)."]}}